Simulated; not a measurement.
{"formula": "MoIr2Pt", "space_group": "Ama2", "property": "electric field gradients and quadrupole couplings", "method": {"name": "r²SCAN", "program": "dft", "known_error": "These runs use's own PAW data, which differ from the ground state's."}, "notes": ["The gradients are for atoms at rest. Vzz is the tensor's principal value of largest size. A coupling is the size of eQVzz/h, for the isotope's tabulated quadrupole moment Q (Stone, IAEA, INDC(NDS)-0833, 2021). A site's number counts its element's sites in the structure's order.", "Spin–orbit coupling is left out, which can move the gradients at and beside Ir and Pt. In our tests it moved some heavy elements' by next to nothing, and Bi's in Bi₂Se₃ by over half.", "We haven't compared a gradient at Pt with measurement, so the known error doesn't cover it."], "caution": "Some of these results are doubtful; see the notes after them.", "structure": {"cell": {"a": 4.431, "b": 9.589, "c": 5.517}, "sites": [["Mo", "4b", 0.25, 0.1689, 0], ["Ir", "4b", 0.25, 0.1677, 0.4948], ["Ir", "4b", 0.25, 0.4199, 0.7508], ["Pt", "4b", 0.25, 0.4152, 0.2531]], "relaxed_in": "r²SCAN", "starting_structure": "a calculated one from the Open Quantum Materials Database"}, "values": {"sites": {"Mo": {"Vzz_1e21_V_per_m2": -2.04, "asymmetry": 0.34, "isotope": "95Mo", "quadrupole_coupling_size_MHz": 1.09, "highest_NQR_line_MHz": 0.319}, "Ir1": {"Vzz_1e21_V_per_m2": 4.67, "asymmetry": 0.53, "Vzz_axis": "at 66° to its shortest bond (to Mo)", "isotope": "191Ir", "quadrupole_coupling_size_MHz": 92.1, "highest_NQR_line_MHz": 48.1}, "Ir2": {"Vzz_1e21_V_per_m2": 4.08, "asymmetry": 0.87, "Vzz_axis": "towards a neighbouring Pt", "isotope": "191Ir", "quadrupole_coupling_size_MHz": 80.5, "highest_NQR_line_MHz": 45.1}, "Pt": {"Vzz_1e21_V_per_m2": 1.8, "asymmetry": 0.8}}}, "ground_state": {"method": "r²SCAN", "program": "dft", "energy_above_hull_meV_per_atom": 76, "magnetic_order": "none"}, "notes_on_the_results": {"notes": ["By Löwdin's projections in the DFT code, Ir1's d orbitals hold 7.89 electrons, and dxy + dx²−y² − (dxz + dyz)/2 − dz² is −0.02, with z along the axis of Vzz; Ir2's d orbitals hold 7.86 electrons, and dxy + dx²−y² − (dxz + dyz)/2 − dz² is −0.06, with z along the axis of Vzz. These counts move charge from anions to cations, so they compare only between sites with like neighbours, and to about 0.03 electron. A positive imbalance makes Vzz more positive, but uneven p orbitals, which aren't counted, often outweigh it.", "The gradient at Pt is what is left of large parts that cancel.", "The gradient at Ir1 and Ir2 is less sure than the known error says.", "At Mo and Pt, a coarser mesh of k-points may change the gradient by up to a quarter, or by 0.04 × 10²¹ V/m² where it is small.", "Where the asymmetry is near 1, Vzz's sign and axis say little."]}, "run_times": {"this_property": ["r²SCAN single point with electric field gradients (8 atoms, 3,240 k-points): 3.5 min on 4 vCPUs (Intel Xeon).", "r²SCAN single point with electric field gradients on a coarser k-mesh as a check (8 atoms, 1,728 k-points): 3.0 min on 4 vCPUs (Intel Xeon).", "r²SCAN single point (8 atoms, 768 k-points): 64 s on 4 vCPUs (Intel Xeon).", "Together these used 30 vCPU-minutes."]}}